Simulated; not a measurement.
{"formula": "BaAl(BO3)F2", "space_group": "P-62c", "property": "Seebeck coefficient against doping and temperature", "of": {"carriers": "electrons"}, "method": {"name": "Boltzmann equation at a constant relaxation time, on HSE06's bands with spin–orbit coupling, as our own script fitted them to its levels and r²SCAN's", "program": "The DFT code and BoltzTraP2 26.3.1", "known_error": "In our only tests with gaps over 1 eV in r²SCAN, on three oxides and TiCoSb, whose gaps reach 2.2 eV, it fell short of all 14 measured coefficients, typically by a third. Our checks add no k-points between the lines that a note describes, so a value can occasionally be off by several times what they show, above all where many bands cross near an edge, as in a supercell."}, "notes": ["Each mass is that of one parabolic band with as many electrons and the same conductivity or Seebeck coefficient.", "The values without an axis are for grains of all orientations side by side.", "While one sign of carrier conducts, the coefficient depends on how the relaxation time changes with energy, and not on its length. The second set of values has scattering in proportion to the density of states, which in doped crystals missed measurements by more, nearly always falling short, and sometimes had the wrong sign.", "The highest power factor is sought among the dopings of 10¹⁷ to 10²¹ per cm³ that give the coefficient the carriers' own sign, and leave the Fermi level within 0.5 eV of the gap.", "Doping only moves the Fermi level in the static crystal's bands, which is crude at 10²¹ per cm³. Phonon drag and polarons are left out, and whether the crystal can be so doped or so heated isn't calculated.", "The remaining notes are on the crystal's structure and ground state.", "The gap in r²SCAN is typically 20 to 30% too narrow, by our tests."], "caution": "Some of these results are doubtful; see the notes after them.", "structure": {"cell": {"a": 4.887, "c": 9.372}, "sites": [["Ba", "2a", 0, 0, 0], ["Al", "2c", "1/3", "2/3", 0.25], ["B", "2d", "2/3", "1/3", 0.25], ["O", "6h", 0.3829, 0.0555, 0.25], ["F", "4f", "1/3", "2/3", 0.0538]], "relaxed_in": "r²SCAN", "starting_structure": "a calculated one from the Materials Project"}, "values": {"net_doping_per_cm3": [1e+18, 1e+19, 1e+20, 1e+21], "seebeck_coefficient_microvolt_per_K": {"300 K": [-391, -202, -62, null], "600 K": [-481, -286, -115, null], "900 K": [-534, -338, -156, null]}, "seebeck_coefficient_with_scattering_by_density_of_states_microvolt_per_K": {"300 K": [-347, -162, -39, null], "600 K": [-434, -241, -79, null], "900 K": [-485, -289, -112, null]}, "seebeck_coefficient_by_axis_microvolt_per_K": {"a": {"300 K": [-392, -202, -62, null], "600 K": [-481, -286, -114, null], "900 K": [-534, -337, -155, null]}, "c": {"300 K": [-391, -202, -62, null], "600 K": [-482, -286, -115, null], "900 K": [-535, -339, -157, null]}}, "conductivity_over_relaxation_time_1e18_per_ohm_m_s": {"300 K": [0.061, 0.61, 5.9, null], "600 K": [0.06, 0.6, 5.8, null], "900 K": [0.058, 0.58, 5.6, null]}, "conductivity_over_relaxation_time_by_axis_1e18_per_ohm_m_s": {"a": {"300 K": [0.061, 0.61, 5.9, null], "600 K": [0.06, 0.6, 5.8, null], "900 K": [0.058, 0.58, 5.6, null]}, "c": {"300 K": [0.062, 0.61, 5.9, null], "600 K": [0.06, 0.6, 5.8, null], "900 K": [0.059, 0.59, 5.7, null]}}, "fermi_level_above_the_conduction_band_bottom_eV": {"300 K": [-0.05, 0.02, 0.17, null], "600 K": [-0.16, -0.03, 0.15, null], "900 K": [-0.29, -0.1, 0.13, null]}, "conductivity_mass_in_electron_masses": {"300 K": [0.46, 0.46, 0.48, null], "600 K": [0.47, 0.47, 0.49, null], "900 K": [0.48, 0.48, 0.5, null]}, "seebeck_mass_in_electron_masses": {"300 K": [0.45, 0.45, 0.45, null], "600 K": [0.45, 0.45, 0.46, null], "900 K": [0.46, 0.46, 0.46, null]}, "highest_power_factor_over_relaxation_time_1e10_W_per_m_K2_s": {"300 K": 2.8, "600 K": 7.7, "900 K": 14}, "doping_at_that_power_factor_per_cm3": {"300 K": 3e+19, "600 K": 7e+19, "900 K": 1e+20}, "seebeck_coefficient_at_that_power_factor_microvolt_per_K": {"300 K": -133, "600 K": -134, "900 K": -135}, "gap_of_these_bands_eV": 8.29}, "ground_state": {"method": "r²SCAN", "program": "dft", "energy_above_hull_meV_per_atom": 0, "magnetic_order": "none"}, "notes_on_the_results": {"notes": ["The bands are r²SCAN's, corrected by a fit to HSE06's own levels at 38 k-points. Near the edges the fit misses a point that is left out of it by about 2 meV, on average.", "The bands have a gap of 8.29 eV, against a gap of 7.21 eV in r²SCAN with spin–orbit coupling.", "Within 0.3 eV of their bottom, the conduction bands have minima at Γ (one valley).", "The sums count the calculated bands' states within 1.2 eV of the band edges, with BoltzTraP2's limit on the Fermi function's argument (fd._FD_XMAX) set to 60. For the second set, our script finds the mean squared velocity at each energy in bins of 0.005 meV, on up to eight randomly shifted k-meshes.", "BoltzTraP2 interpolated the bands from 216 k-points that symmetry leaves distinct, and misses further points near the edges by about 1 meV. The crystal's lattice planes lie up to 9.4 Å apart, so each k-point near a band edge was put on a line of 16 across the zone, at right angles to those planes. As a check, the sums were repeated with lines of half as many, and with a Fourier series that is smoother from one line to the next, each time with other random shifts. That changes the given tables of Seebeck coefficients and conductivities by 3% or less, with a coefficient's size taken as at least 86 μV/K and at most 500.", "A null Seebeck coefficient at one doping is where the Fermi level would lie over 0.5 eV beyond the gap, which wasn't calculated."]}, "run_times": {"this_property": ["r²SCAN+SOC single point with band energies, 5 runs (16 atoms, 75 k-points): from 8 s (bands at 3 k-points) to 35 s (bands at 75 k-points) on 16 vCPUs (AMD EPYC), summing to 76 s.", "Gaussian-process model of a hybrid's correction to the bands, 3 runs: 1 s each on 4 vCPUs (AMD EPYC), summing to 3 s.", "HSE06+SOC single point with band energies, 2 runs (16 atoms, 32 k-points, light settings): 2.4 min (bands at 12 k-points) and 5.1 min (bands at 18 k-points) on 16 vCPUs (AMD EPYC).", "r²SCAN+SOC single point with band energies, 2 runs (16 atoms, 75 k-points, bands at 75 k-points): 77 to 78 s each on 16 vCPUs (Intel Xeon).", "BoltzTraP2, band interpolation and Boltzmann transport, 3 runs (16 atoms, 28 bands): from 86 s to 88 s (both of those: 216 irreducible k-points) on 4 vCPUs (AMD EPYC), summing to 4.4 min.", "BoltzTraP2, band interpolation and search for valleys (16 atoms, 28 bands, 72 irreducible k-points): 3 s on 4 vCPUs (AMD EPYC).", "Together these used 3.3 vCPU-hours."]}}